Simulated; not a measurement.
{"formula": "Y3Al2Sn4", "space_group": "C2/m", "property": "Mössbauer parameters", "of": {"nucleus": "119Sn"}, "method": {"name": "r²SCAN", "program": "dft", "known_error": "In our tests its isomer shifts missed 27 measured ones by 0.12 mm/s on average, and its splittings were typically a quarter off, and too large for tin(II)."}, "notes": ["The parameters are for atoms at rest. Velocities are for the γ ray of 23.87 keV. The splitting has the sign of eQVzz, for the excited level's tabulated quadrupole moment Q of −132 mb (Stone, IAEA, INDC(NDS)-0833, 2021). A site's number counts its element's sites in the structure's order.", "The isomer shift is against CaSnO₃ or SnO₂, from the density at the nucleus by a straight line that is fitted to the measured shifts of 27 sites. How well it ranks similar crystals hasn't been tested.", "Spin–orbit coupling is left out, which can move the gradients at and beside Sn. In our tests it moved some heavy elements' by next to nothing, and Bi's in Bi₂Se₃ by over half."], "values": {"sites": {"Sn1": {"isomer_shift_mm_per_s": 2.02, "quadrupole_splitting_mm_per_s": 0.92, "Vzz_1e21_V_per_m2": -10.7, "asymmetry": 0.5, "Vzz_axis": "at 78° to its shortest bond (to Al)"}, "Sn2": {"isomer_shift_mm_per_s": 1.99, "quadrupole_splitting_mm_per_s": 1.25, "Vzz_1e21_V_per_m2": -14.9, "asymmetry": 0.28, "Vzz_axis": "along b"}}, "mean_isomer_shift_mm_per_s": 2.0}, "structure": {"cell": {"a": 15.922, "b": 4.502, "c": 6.961, "beta": 113.1}, "sites": [["Y", "2a", 0, 0, 0], ["Y", "4i", 0.13, 0, 0.6124], ["Al", "4i", 0.3303, 0, 0.0124], ["Sn", "4i", 0.2133, 0, 0.2441], ["Sn", "4i", 0.4896, 0, 0.6983]], "relaxed_in": "r²SCAN", "starting_structure": "a calculated one from the Alexandria database"}, "ground_state": {"method": "r²SCAN", "program": "dft", "energy_above_hull_meV_per_atom": 51, "magnetic_order": "none"}, "notes_on_the_results": {"notes": ["By Löwdin's projections, Sn1's valence shell holds 1.36 s and 2.91 p electrons, of which the p orbital along the axis of Vzz holds 1.06 electrons, and the two across it 0.92 each on average; Sn2's valence shell holds 1.35 s and 2.98 p electrons, of which the p orbital along the axis of Vzz holds 1.14 electrons, and the two across it 0.92 each on average. These counts move charge from anions to cations, so they compare only between sites with like neighbours, and to about 0.03 electron. In our tests such counts followed large changes of a gradient, but not always those of about 10%. In a few test crystals an s electron was worth about +3.6 mm/s of shift, and a p electron −0.4."]}, "run_times": {"this_property": ["r²SCAN single point with electric field gradients, 2 runs (9 atoms): 13 s (972 k-points) and 17 s (1,728 k-points) on 16 vCPUs (AMD EPYC).", "r²SCAN single point (9 atoms, 432 k-points): 11 s on 16 vCPUs (AMD EPYC).", "Together these used 11 vCPU-minutes."]}}